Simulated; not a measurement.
{"material": "amorphous Nd₀.₆Hf₀.₄O₁.₇ on GaN", "family": "amorphous insulators on GaN and silicon carbide", "design": {"channel": "GaN", "host": "Nd", "guest": "Hf", "share": 0.4, "nitrogen": 0}, "what": "one periodic stack of partly crystallised Nd₀.₆Hf₀.₄O₁.₇ and GaN(0001), with two interfaces", "formula": "Ga120Hf15Nd22H18N120O72", "method": "Quenched from the melt with the learned potential PET-MAD, and partly relaxed in r²SCAN (our DFT code) with the channel's inner planes held. The barriers use this stack's line-up, HSE06 edges for the channel, and dielectric-dependent PBE0 edges for the vibrating glass. The channel is two mirrored halves, whose backs are capped with hydrogen and face each other across a gap.", "check_against_measurements": {"summary": "Barriers for holes were compared with 18 photoemission values from three groups, mostly of simple oxides on GaN. A change of insulator within one group's values was 0.63 eV off, against 1.03 eV for predicting no change, but among the metal oxides alone it was hardly better than predicting no change. Barriers for electrons failed the same check (1.6 eV off, no better than no change), and oxynitrides, the interface's own dipole and the other properties are unchecked.", "properties": {"barrier for holes": {"bar": "missed, with an error in a change of 0.63 eV, where 0.5 was allowed and predicting no change gives 1.03", "least_change_taken_as_resolved": "0.65 eV"}}, "failed": {"barrier for electrons": "an error in a change of 1.63 eV, against a bar of 0.50 and 1.60 for predicting no change"}}, "known_limit": "Against 12 measured cases on GaN and SiC, ten of this method's conduction edges were within about 0.8 eV, as often high as low. MgO's was about 3 eV too low, and that of an oxide of Al and Ti 1.5 eV too high. So a change in the barrier for electrons between insulators was no better than predicting none. Where our DFT code holds a lanthanide's 4f shell in the core, it uses pslibrary's PAW files with an added f projector. That projector was set by agreement with VASP, so a repeat in VASP isn't wholly independent.", "caveats": ["The learned potential treated Nd as La. DFT has Nd with its 4f shell in the core, so the edges leave out any 4f levels.", "By our own rule, a cell is partly crystallised if its cations' strongest Bragg peak is over half a perfect crystal's. Glassy ones have 0.15 to 0.4 of it, and some lie between.", "The hybrid's gaps of these glasses can miss those of real films by about 2 eV either way. Silica's is 9.9 eV against a measured 8.9 (Afanas'ev and Stesmans, 2000), and MgO's barriers on GaN are 2.3 eV for holes and 0.1 for electrons, against a measured 1.2 and 2.8 (Supardan and colleagues, 2019)."], "quench_ps": 13.8, "partly_crystallised": true, "strongest_bragg_peak_of_the_cations": 0.512, "barriers_ev": {"electrons": 1.089, "holes": 1.469}, "r2scan_gap_at_one_k_point_ev": 2.398, "largest_force_left_ev_angstrom": 0.162, "structure_from_learned_potential": {"lattice_angstrom": [[9.567, 5.524, 0.0], [-9.567, 5.524, 0.0], [0.0, 0.0, 46.401]], "sites_fractional": [["Ga", 0.0016, 0.4966, 0.6045], ["Ga", 0.1648, 0.8273, 0.6029], ["Ga", 0.9964, 0.9956, 0.6044], ["Ga", 0.1611, 0.327, 0.603], ["Ga", 0.3312, 0.6633, 0.6051], ["Ga", 0.325, 0.1609, 0.606], ["Ga", 0.5024, 0.4964, 0.605], ["Ga", 0.6642, 0.827, 0.6066], ["Ga", 0.4935, 0.9973, 0.6048], ["Ga", 0.6637, 0.3284, 0.6037], ["Ga", 0.8351, 0.6622, 0.6055], ["Ga", 0.8218, 0.1571, 0.6034], ["N", 0.166, 0.6607, 0.5898], ["N", 0.3292, 0.9973, 0.5907], ["N", 0.1622, 0.1613, 0.5902], ["N", 0.3336, 0.4966, 0.5916], ["N", 0.4993, 0.8307, 0.5922], ["N", 0.4956, 0.3276, 0.5914], ["N", 0.6684, 0.6648, 0.5918], ["N", 0.8276, 0.9928, 0.591], ["N", 0.6599, 0.1615, 0.59], ["N", 0.833, 0.4961, 0.5911], ["N", 0.9973, 0.8289, 0.5909], ["N", 0.9915, 0.3256, 0.5909], ["Ga", 0.1668, 0.6658, 0.5482], ["Ga", 0.3332, 0.0003, 0.5488], ["Ga", 0.1665, 0.1656, 0.5485], ["Ga", 0.3339, 0.5, 0.5491], ["Ga", 0.5003, 0.8331, 0.5493], ["Ga", 0.499, 0.3323, 0.5491], ["Ga", 0.6673, 0.6669, 0.5492], ["Ga", 0.8325, 0.9986, 0.5488], ["Ga", 0.6657, 0.166, 0.5483], ["Ga", 0.8336, 0.4999, 0.5489], ["Ga", 0.9994, 0.8327, 0.5488], ["Ga", 0.9987, 0.3325, 0.5486], ["N", 0.0, 0.5, 0.5349], ["N", 0.1667, 0.8333, 0.5349], ["N", 0.0, 0.0, 0.5349], ["N", 0.1667, 0.3333, 0.5349], ["N", 0.3333, 0.6667, 0.5349], ["N", 0.3333, 0.1667, 0.5349], ["N", 0.5, 0.5, 0.5349], ["N", 0.6667, 0.8333, 0.5349], ["N", 0.5, 0.0, 0.5349], ["N", 0.6667, 0.3333, 0.5349], ["N", 0.8333, 0.6667, 0.5349], ["N", 0.8333, 0.1667, 0.5349], ["Ga", 0.0, 0.5, 0.4927], ["Ga", 0.1667, 0.8333, 0.4927], ["Ga", 0.0, 0.0, 0.4927], ["Ga", 0.1667, 0.3333, 0.4927], ["Ga", 0.3333, 0.6667, 0.4927], ["Ga", 0.3333, 0.1667, 0.4927], ["Ga", 0.5, 0.5, 0.4927], ["Ga", 0.6667, 0.8333, 0.4927], ["Ga", 0.5, 0.0, 0.4927], ["Ga", 0.6667, 0.3333, 0.4927], ["Ga", 0.8333, 0.6667, 0.4927], ["Ga", 0.8333, 0.1667, 0.4927], ["N", 0.1667, 0.6667, 0.4789], ["N", 0.3333, 1.0, 0.4789], ["N", 0.1667, 0.1667, 0.4789], ["N", 0.3333, 0.5, 0.4789], ["N", 0.5, 0.8333, 0.4789], ["N", 0.5, 0.3333, 0.4789], ["N", 0.6667, 0.6667, 0.4789], ["N", 0.8333, 1.0, 0.4789], ["N", 0.6667, 0.1667, 0.4789], ["N", 0.8333, 0.5, 0.4789], ["N", 0.0, 0.8333, 0.4789], ["N", 1.0, 0.3333, 0.4789], ["Ga", 0.1667, 0.6667, 0.4368], ["Ga", 0.3333, 1.0, 0.4368], ["Ga", 0.1667, 0.1667, 0.4368], ["Ga", 0.3333, 0.5, 0.4368], ["Ga", 0.5, 0.8333, 0.4368], ["Ga", 0.5, 0.3333, 0.4368], ["Ga", 0.6667, 0.6667, 0.4368], ["Ga", 0.8333, 1.0, 0.4368], ["Ga", 0.6667, 0.1667, 0.4368], ["Ga", 0.8333, 0.5, 0.4368], ["Ga", 0.0, 0.8333, 0.4368], ["Ga", 1.0, 0.3333, 0.4368], ["N", 0.0, 0.5, 0.423], ["N", 0.1667, 0.8333, 0.423], ["N", 0.0, 0.0, 0.423], ["N", 0.1667, 0.3333, 0.423], ["N", 0.3333, 0.6667, 0.423], ["N", 0.3333, 0.1667, 0.423], ["N", 0.5, 0.5, 0.423], ["N", 0.6667, 0.8333, 0.423], ["N", 0.5, 0.0, 0.423], ["N", 0.6667, 0.3333, 0.423], ["N", 0.8333, 0.6667, 0.423], ["N", 0.8333, 0.1667, 0.423], ["Ga", 0.0, 0.5, 0.3808], ["Ga", 0.1667, 0.8333, 0.3808], ["Ga", 0.0, 0.0, 0.3808], ["Ga", 0.1667, 0.3333, 0.3808], ["Ga", 0.3333, 0.6667, 0.3808], ["Ga", 0.3333, 0.1667, 0.3808], ["Ga", 0.5, 0.5, 0.3808], ["Ga", 0.6667, 0.8333, 0.3808], ["Ga", 0.5, 0.0, 0.3808], ["Ga", 0.6667, 0.3333, 0.3808], ["Ga", 0.8333, 0.6667, 0.3808], ["Ga", 0.8333, 0.1667, 0.3808], ["N", 0.1667, 0.6667, 0.367], ["N", 0.3333, 1.0, 0.367], ["N", 0.1667, 0.1667, 0.367], ["N", 0.3333, 0.5, 0.367], ["N", 0.5, 0.8333, 0.367], ["N", 0.5, 0.3333, 0.367], ["N", 0.6667, 0.6667, 0.367], ["N", 0.8333, 1.0, 0.367], ["N", 0.6667, 0.1667, 0.367], ["N", 0.8333, 0.5, 0.367], ["N", 0.0, 0.8333, 0.367], ["N", 1.0, 0.3333, 0.367], ["H", 0.3333, 1.0, 0.345], ["H", 0.1667, 0.1667, 0.345], ["H", 0.3333, 0.5, 0.345], ["H", 0.5, 0.8333, 0.345], ["H", 0.6667, 0.6667, 0.345], ["H", 0.6667, 0.1667, 0.345], ["H", 0.8333, 0.5, 0.345], ["H", 0.0, 0.8333, 0.345], ["H", 1.0, 0.3333, 0.345], ["Ga", 0.9977, 0.5062, 0.9988], ["Ga", 0.1674, 0.8354, 0.0021], ["Ga", 0.0025, 0.9986, 0.0007], ["Ga", 0.1634, 0.3434, 0.0009], ["Ga", 0.3367, 0.6723, 0.0027], ["Ga", 0.3319, 0.1767, 0.9992], ["Ga", 0.4945, 0.5027, 0.9981], ["Ga", 0.6768, 0.8408, 1.0], ["Ga", 0.5061, 0.0033, 0.998], ["Ga", 0.6683, 0.3323, 0.9989], ["Ga", 0.824, 0.6613, 0.9997], ["Ga", 0.8371, 0.17, 0.9996], ["N", 0.1669, 0.6682, 0.0147], ["N", 0.3385, 0.0088, 0.0122], ["N", 0.1648, 0.1727, 0.0133], ["N", 0.3336, 0.5035, 0.0147], ["N", 0.507, 0.8395, 0.0133], ["N", 0.5026, 0.3387, 0.0122], ["N", 0.6614, 0.6672, 0.0132], ["N", 0.8393, 0.0058, 0.0143], ["N", 0.669, 0.1674, 0.0133], ["N", 0.8305, 0.4993, 0.0136], ["N", 0.9951, 0.8287, 0.0141], ["N", 0.9963, 0.3392, 0.0138], ["Ga", 0.166, 0.666, 0.0564], ["Ga", 0.3351, 0.0019, 0.0553], ["Ga", 0.1665, 0.1674, 0.0558], ["Ga", 0.3341, 0.5002, 0.0564], ["Ga", 0.5017, 0.835, 0.0558], ["Ga", 0.5009, 0.3345, 0.0551], ["Ga", 0.6657, 0.6664, 0.0556], ["Ga", 0.8341, 0.001, 0.0561], ["Ga", 0.667, 0.1667, 0.0556], ["Ga", 0.8332, 0.4998, 0.0557], ["Ga", 0.9987, 0.8322, 0.0561], ["Ga", 0.9992, 0.3342, 0.0559], ["N", 0.0, 0.5, 0.0698], ["N", 0.1667, 0.8333, 0.0698], ["N", 0.0, 0.0, 0.0698], ["N", 0.1667, 0.3333, 0.0698], ["N", 0.3333, 0.6667, 0.0698], ["N", 0.3333, 0.1667, 0.0698], ["N", 0.5, 0.5, 0.0698], ["N", 0.6667, 0.8333, 0.0698], ["N", 0.5, 0.0, 0.0698], ["N", 0.6667, 0.3333, 0.0698], ["N", 0.8333, 0.6667, 0.0698], ["N", 0.8333, 0.1667, 0.0698], ["Ga", 0.0, 0.5, 0.1119], ["Ga", 0.1667, 0.8333, 0.1119], ["Ga", 0.0, 0.0, 0.1119], ["Ga", 0.1667, 0.3333, 0.1119], ["Ga", 0.3333, 0.6667, 0.1119], ["Ga", 0.3333, 0.1667, 0.1119], ["Ga", 0.5, 0.5, 0.1119], ["Ga", 0.6667, 0.8333, 0.1119], ["Ga", 0.5, 0.0, 0.1119], ["Ga", 0.6667, 0.3333, 0.1119], ["Ga", 0.8333, 0.6667, 0.1119], ["Ga", 0.8333, 0.1667, 0.1119], ["N", 0.1667, 0.6667, 0.1257], ["N", 0.3333, 1.0, 0.1257], ["N", 0.1667, 0.1667, 0.1257], ["N", 0.3333, 0.5, 0.1257], ["N", 0.5, 0.8333, 0.1257], ["N", 0.5, 0.3333, 0.1257], ["N", 0.6667, 0.6667, 0.1257], ["N", 0.8333, 1.0, 0.1257], ["N", 0.6667, 0.1667, 0.1257], ["N", 0.8333, 0.5, 0.1257], ["N", 0.0, 0.8333, 0.1257], ["N", 1.0, 0.3333, 0.1257], ["Ga", 0.1667, 0.6667, 0.1679], ["Ga", 0.3333, 1.0, 0.1679], ["Ga", 0.1667, 0.1667, 0.1679], ["Ga", 0.3333, 0.5, 0.1679], ["Ga", 0.5, 0.8333, 0.1679], ["Ga", 0.5, 0.3333, 0.1679], ["Ga", 0.6667, 0.6667, 0.1679], ["Ga", 0.8333, 1.0, 0.1679], ["Ga", 0.6667, 0.1667, 0.1679], ["Ga", 0.8333, 0.5, 0.1679], ["Ga", 0.0, 0.8333, 0.1679], ["Ga", 1.0, 0.3333, 0.1679], ["N", 0.0, 0.5, 0.1817], ["N", 0.1667, 0.8333, 0.1817], ["N", 0.0, 0.0, 0.1817], ["N", 0.1667, 0.3333, 0.1817], ["N", 0.3333, 0.6667, 0.1817], ["N", 0.3333, 0.1667, 0.1817], ["N", 0.5, 0.5, 0.1817], ["N", 0.6667, 0.8333, 0.1817], ["N", 0.5, 0.0, 0.1817], ["N", 0.6667, 0.3333, 0.1817], ["N", 0.8333, 0.6667, 0.1817], ["N", 0.8333, 0.1667, 0.1817], ["Ga", 0.0, 0.5, 0.2239], ["Ga", 0.1667, 0.8333, 0.2239], ["Ga", 0.0, 0.0, 0.2239], ["Ga", 0.1667, 0.3333, 0.2239], ["Ga", 0.3333, 0.6667, 0.2239], ["Ga", 0.3333, 0.1667, 0.2239], ["Ga", 0.5, 0.5, 0.2239], ["Ga", 0.6667, 0.8333, 0.2239], ["Ga", 0.5, 0.0, 0.2239], ["Ga", 0.6667, 0.3333, 0.2239], ["Ga", 0.8333, 0.6667, 0.2239], ["Ga", 0.8333, 0.1667, 0.2239], ["N", 0.1667, 0.6667, 0.2377], ["N", 0.3333, 1.0, 0.2377], ["N", 0.1667, 0.1667, 0.2377], ["N", 0.3333, 0.5, 0.2377], ["N", 0.5, 0.8333, 0.2377], ["N", 0.5, 0.3333, 0.2377], ["N", 0.6667, 0.6667, 0.2377], ["N", 0.8333, 1.0, 0.2377], ["N", 0.6667, 0.1667, 0.2377], ["N", 0.8333, 0.5, 0.2377], ["N", 0.0, 0.8333, 0.2377], ["N", 1.0, 0.3333, 0.2377], ["H", 0.3333, 1.0, 0.2597], ["H", 0.1667, 0.1667, 0.2597], ["H", 0.3333, 0.5, 0.2597], ["H", 0.5, 0.8333, 0.2597], ["H", 0.6667, 0.6667, 0.2597], ["H", 0.6667, 0.1667, 0.2597], ["H", 0.8333, 0.5, 0.2597], ["H", 0.0, 0.8333, 0.2597], ["H", 1.0, 0.3333, 0.2597], ["O", 0.6992, 0.4881, 0.6929], ["O", 0.139, 0.6403, 0.7557], ["Hf", 0.4827, 0.5261, 0.7398], ["Hf", 0.7119, 0.1617, 0.7286], ["O", 0.44, 0.2124, 0.8092], ["Hf", 0.8896, 0.0288, 0.9356], ["O", 0.1645, 0.3901, 0.9621], ["Nd", 0.4359, 0.2146, 0.8649], ["O", 0.0124, 0.8987, 0.8463], ["O", 0.5772, 0.7832, 0.8544], ["O", 0.2013, 0.8879, 0.8078], ["Nd", 0.8784, 0.9459, 0.7405], ["O", 0.5257, 0.6069, 0.7002], ["O", 0.9383, 0.7959, 0.7643], ["O", 0.2525, 0.6008, 0.7035], ["O", 0.8463, 0.1653, 0.9588], ["O", 0.8113, 0.359, 0.7565], ["O", 0.6741, 0.3235, 0.6437], ["O", 0.5948, 0.6353, 0.9023], ["Nd", 0.5747, 0.7704, 0.8039], ["O", 0.6318, 0.5168, 0.7602], ["O", 0.0836, 0.1766, 0.915], ["O", 0.0061, 0.5386, 0.9589], ["O", 0.3985, 0.3074, 0.7141], ["O", 0.9077, 0.9082, 0.9033], ["Hf", 0.6272, 0.9711, 0.667], ["O", 0.135, 0.3151, 0.7056], ["Hf", 0.4124, 0.0138, 0.8035], ["Hf", 0.0658, 0.0722, 0.8751], ["Nd", 0.9815, 0.7602, 0.9347], ["O", 0.707, 0.0051, 0.9123], ["O", 0.6365, 0.4556, 0.8546], ["O", 0.3973, 0.8275, 0.7896], ["Hf", 0.9778, 0.7965, 0.8065], ["O", 0.7552, 0.2853, 0.8251], ["O", 0.0677, 0.05, 0.7073], ["O", 0.0107, 0.5035, 0.645], ["Nd", 0.3242, 0.4698, 0.6708], ["Nd", 0.3819, 0.5259, 0.8687], ["O", 0.3191, 0.2015, 0.9588], ["O", 0.11, 0.1162, 0.7662], ["O", 0.7165, 0.863, 0.9602], ["Nd", 0.6999, 0.0479, 0.8604], ["O", 0.0014, 0.9785, 0.961], ["Hf", 0.6836, 0.6488, 0.6725], ["Hf", 0.2647, 0.3282, 0.9348], ["O", 0.32, 0.6563, 0.6452], ["O", 0.1499, 0.5888, 0.854], ["Nd", 0.3367, 0.0206, 0.9355], ["Nd", 0.769, 0.7249, 0.8667], ["Hf", 0.6971, 0.1787, 0.9321], ["Nd", 0.197, 0.2808, 0.8041], ["Nd", 0.1815, 0.6133, 0.8045], ["O", 0.829, 0.3124, 0.6982], ["Nd", 0.0529, 0.8756, 0.6756], ["Nd", 0.3582, 0.8005, 0.7351], ["Hf", 0.2087, 0.2193, 0.7303], ["O", 0.993, 0.6085, 0.695], ["Nd", 0.1798, 0.8118, 0.8662], ["O", 0.9491, 0.61, 0.8147], ["Hf", 0.8085, 0.2098, 0.7906], ["O", 0.7797, 0.1145, 0.6433], ["O", 0.464, 0.4918, 0.9578], ["O", 0.3452, 0.6909, 0.9627], ["O", 0.2496, 0.8481, 0.6966], ["O", 0.0253, 0.3484, 0.7933], ["O", 0.8366, 0.6471, 0.6463], ["O", 0.7613, 0.0207, 0.7021], ["O", 0.5258, 0.01, 0.9573], ["O", 0.3494, 0.528, 0.8174], ["O", 0.6525, 0.8135, 0.6491], ["Hf", 0.1814, 0.6788, 0.671], ["O", 0.7648, 0.7141, 0.8146], ["O", 0.6709, 0.312, 0.9588], ["O", 0.5252, 0.5087, 0.645], ["O", 0.984, 0.988, 0.6439], ["O", 0.1446, 0.3198, 0.6421], ["O", 0.7889, 0.6291, 0.9602], ["O", 0.4931, 0.0048, 0.6448], ["O", 0.4454, 0.002, 0.8443], ["O", 0.2287, 0.236, 0.8527], ["O", 0.3984, 0.3492, 0.9022], ["Nd", 0.852, 0.5919, 0.7362], ["O", 0.5142, 0.7081, 0.7536], ["Nd", 0.5382, 0.7726, 0.9304], ["Nd", 0.6673, 0.4349, 0.8064], ["O", 0.8327, 0.7702, 0.7034], ["O", 0.5356, 0.1613, 0.9061], ["O", 0.2133, 0.743, 0.9126], ["O", 0.5447, 0.0432, 0.7023], ["Nd", 0.479, 0.197, 0.6751], ["Hf", 0.1808, 0.5827, 0.9389], ["Hf", 0.8369, 0.4563, 0.6687], ["O", 0.8188, 0.2927, 0.8989], ["O", 0.5958, 0.1031, 0.7676], ["O", 0.7332, 0.0207, 0.8085], ["O", 0.1724, 0.8442, 0.963], ["O", 0.2856, 0.4024, 0.7557], ["Nd", 0.6134, 0.4569, 0.9295], ["O", 0.2646, 0.4998, 0.9114], ["O", 0.2248, 0.0185, 0.8895], ["O", 0.9343, 0.6552, 0.8859], ["Nd", 0.0536, 0.4272, 0.7364], ["Nd", 0.9033, 0.4514, 0.8638], ["Nd", 0.9758, 0.1596, 0.6712], ["O", 0.1566, 0.8029, 0.6418], ["O", 0.9236, 0.1068, 0.858], ["O", 0.864, 0.1515, 0.7506], ["O", 0.3131, 0.1562, 0.6456]]}, "structure_after_r2scan": {"lattice_angstrom": [[9.567, 5.524, 0.0], [-9.567, 5.524, 0.0], [0.0, 0.0, 46.401]], "sites_fractional": [["Ga", 0.0058, 0.4998, 0.6045], ["Ga", 0.1687, 0.8301, 0.6039], ["Ga", 0.0003, 0.9968, 0.6053], ["Ga", 0.1648, 0.3288, 0.604], ["Ga", 0.3346, 0.6647, 0.6057], ["Ga", 0.3297, 0.1633, 0.607], ["Ga", 0.5049, 0.4972, 0.606], ["Ga", 0.6672, 0.8285, 0.6074], ["Ga", 0.4976, 0.9991, 0.6049], ["Ga", 0.6689, 0.3306, 0.6044], ["Ga", 0.8382, 0.6645, 0.6061], ["Ga", 0.8281, 0.1606, 0.604], ["N", 0.1703, 0.6641, 0.5902], ["N", 0.3328, 0.9993, 0.5911], ["N", 0.1656, 0.163, 0.5908], ["N", 0.3367, 0.4979, 0.592], ["N", 0.5024, 0.8316, 0.5924], ["N", 0.5005, 0.33, 0.5919], ["N", 0.6707, 0.6659, 0.5924], ["N", 0.8312, 0.9944, 0.5916], ["N", 0.6652, 0.1639, 0.5904], ["N", 0.8368, 0.4989, 0.5914], ["N", 0.0009, 0.8305, 0.5913], ["N", 0.9965, 0.3287, 0.5911], ["Ga", 0.1674, 0.6665, 0.5486], ["Ga", 0.3335, 0.0006, 0.5491], ["Ga", 0.1668, 0.1658, 0.549], ["Ga", 0.3342, 0.5001, 0.5494], ["Ga", 0.5007, 0.8332, 0.5496], ["Ga", 0.4995, 0.3326, 0.5495], ["Ga", 0.6675, 0.6671, 0.5496], ["Ga", 0.8329, 0.9987, 0.5493], ["Ga", 0.6663, 0.1663, 0.5486], ["Ga", 0.8339, 0.5002, 0.5491], ["Ga", 0.9999, 0.8329, 0.5491], ["Ga", 0.9993, 0.3328, 0.5488], ["N", 0.0, 0.5, 0.5349], ["N", 0.1667, 0.8333, 0.5349], ["N", 0.0, 0.0, 0.5349], ["N", 0.1667, 0.3333, 0.5349], ["N", 0.3333, 0.6667, 0.5349], ["N", 0.3333, 0.1667, 0.5349], ["N", 0.5, 0.5, 0.5349], ["N", 0.6667, 0.8333, 0.5349], ["N", 0.5, 0.0, 0.5349], ["N", 0.6667, 0.3333, 0.5349], ["N", 0.8333, 0.6667, 0.5349], ["N", 0.8333, 0.1667, 0.5349], ["Ga", 0.0, 0.5, 0.4927], ["Ga", 0.1667, 0.8333, 0.4927], ["Ga", 0.0, 0.0, 0.4927], ["Ga", 0.1667, 0.3333, 0.4927], ["Ga", 0.3333, 0.6667, 0.4927], ["Ga", 0.3333, 0.1667, 0.4927], ["Ga", 0.5, 0.5, 0.4927], ["Ga", 0.6667, 0.8333, 0.4927], ["Ga", 0.5, 0.0, 0.4927], ["Ga", 0.6667, 0.3333, 0.4927], ["Ga", 0.8333, 0.6667, 0.4927], ["Ga", 0.8333, 0.1667, 0.4927], ["N", 0.1667, 0.6667, 0.4789], ["N", 0.3333, 1.0, 0.4789], ["N", 0.1667, 0.1667, 0.4789], ["N", 0.3333, 0.5, 0.4789], ["N", 0.5, 0.8333, 0.4789], ["N", 0.5, 0.3333, 0.4789], ["N", 0.6667, 0.6667, 0.4789], ["N", 0.8333, 1.0, 0.4789], ["N", 0.6667, 0.1667, 0.4789], ["N", 0.8333, 0.5, 0.4789], ["N", 0.0, 0.8333, 0.4789], ["N", 1.0, 0.3333, 0.4789], ["Ga", 0.1667, 0.6667, 0.4368], ["Ga", 0.3333, 1.0, 0.4368], ["Ga", 0.1667, 0.1667, 0.4368], ["Ga", 0.3333, 0.5, 0.4368], ["Ga", 0.5, 0.8333, 0.4368], ["Ga", 0.5, 0.3333, 0.4368], ["Ga", 0.6667, 0.6667, 0.4368], ["Ga", 0.8333, 1.0, 0.4368], ["Ga", 0.6667, 0.1667, 0.4368], ["Ga", 0.8333, 0.5, 0.4368], ["Ga", 0.0, 0.8333, 0.4368], ["Ga", 1.0, 0.3333, 0.4368], ["N", 0.0, 0.5, 0.423], ["N", 0.1667, 0.8333, 0.423], ["N", 0.0, 0.0, 0.423], ["N", 0.1667, 0.3333, 0.423], ["N", 0.3333, 0.6667, 0.423], ["N", 0.3333, 0.1667, 0.423], ["N", 0.5, 0.5, 0.423], ["N", 0.6667, 0.8333, 0.423], ["N", 0.5, 0.0, 0.423], ["N", 0.6667, 0.3333, 0.423], ["N", 0.8333, 0.6667, 0.423], ["N", 0.8333, 0.1667, 0.423], ["Ga", 0.0, 0.5, 0.3808], ["Ga", 0.1667, 0.8333, 0.3808], ["Ga", 0.0, 0.0, 0.3808], ["Ga", 0.1667, 0.3333, 0.3808], ["Ga", 0.3333, 0.6667, 0.3808], ["Ga", 0.3333, 0.1667, 0.3808], ["Ga", 0.5, 0.5, 0.3808], ["Ga", 0.6667, 0.8333, 0.3808], ["Ga", 0.5, 0.0, 0.3808], ["Ga", 0.6667, 0.3333, 0.3808], ["Ga", 0.8333, 0.6667, 0.3808], ["Ga", 0.8333, 0.1667, 0.3808], ["N", 0.1667, 0.6667, 0.367], ["N", 0.3333, 1.0, 0.367], ["N", 0.1667, 0.1667, 0.367], ["N", 0.3333, 0.5, 0.367], ["N", 0.5, 0.8333, 0.367], ["N", 0.5, 0.3333, 0.367], ["N", 0.6667, 0.6667, 0.367], ["N", 0.8333, 1.0, 0.367], ["N", 0.6667, 0.1667, 0.367], ["N", 0.8333, 0.5, 0.367], ["N", 0.0, 0.8333, 0.367], ["N", 1.0, 0.3333, 0.367], ["H", 0.3333, 1.0, 0.345], ["H", 0.1667, 0.1667, 0.345], ["H", 0.3333, 0.5, 0.345], ["H", 0.5, 0.8333, 0.345], ["H", 0.6667, 0.6667, 0.345], ["H", 0.6667, 0.1667, 0.345], ["H", 0.8333, 0.5, 0.345], ["H", 0.0, 0.8333, 0.345], ["H", 1.0, 0.3333, 0.345], ["Ga", 0.9986, 0.5068, 0.9981], ["Ga", 0.1658, 0.8359, 0.0016], ["Ga", 0.0004, 0.9975, 0.0006], ["Ga", 0.1631, 0.3433, 0.0003], ["Ga", 0.3366, 0.6727, 0.0018], ["Ga", 0.3308, 0.1744, 0.9984], ["Ga", 0.494, 0.5008, 0.9982], ["Ga", 0.6741, 0.8392, 0.9995], ["Ga", 0.5043, 0.0035, 0.9977], ["Ga", 0.6701, 0.3329, 0.9986], ["Ga", 0.823, 0.6605, 0.9996], ["Ga", 0.836, 0.1694, 0.9991], ["N", 0.1676, 0.6691, 0.0142], ["N", 0.3374, 0.008, 0.0123], ["N", 0.1645, 0.1724, 0.0128], ["N", 0.3331, 0.5038, 0.0143], ["N", 0.5058, 0.8397, 0.0131], ["N", 0.5023, 0.3366, 0.012], ["N", 0.6606, 0.6665, 0.0132], ["N", 0.8373, 0.005, 0.014], ["N", 0.6685, 0.167, 0.0131], ["N", 0.8318, 0.4997, 0.0136], ["N", 0.9936, 0.8283, 0.0142], ["N", 0.996, 0.339, 0.0133], ["Ga", 0.1661, 0.6662, 0.056], ["Ga", 0.335, 0.002, 0.0551], ["Ga", 0.1665, 0.1676, 0.0555], ["Ga", 0.3339, 0.5004, 0.0561], ["Ga", 0.5015, 0.835, 0.0556], ["Ga", 0.5007, 0.334, 0.0549], ["Ga", 0.6656, 0.6664, 0.0555], ["Ga", 0.8338, 0.0009, 0.0558], ["Ga", 0.6669, 0.1666, 0.0553], ["Ga", 0.8334, 0.4999, 0.0555], ["Ga", 0.9984, 0.8321, 0.056], ["Ga", 0.999, 0.3342, 0.0555], ["N", 0.0, 0.5, 0.0698], ["N", 0.1667, 0.8333, 0.0698], ["N", 0.0, 0.0, 0.0698], ["N", 0.1667, 0.3333, 0.0698], ["N", 0.3333, 0.6667, 0.0698], ["N", 0.3333, 0.1667, 0.0698], ["N", 0.5, 0.5, 0.0698], ["N", 0.6667, 0.8333, 0.0698], ["N", 0.5, 0.0, 0.0698], ["N", 0.6667, 0.3333, 0.0698], ["N", 0.8333, 0.6667, 0.0698], ["N", 0.8333, 0.1667, 0.0698], ["Ga", 0.0, 0.5, 0.1119], ["Ga", 0.1667, 0.8333, 0.1119], ["Ga", 0.0, 0.0, 0.1119], ["Ga", 0.1667, 0.3333, 0.1119], ["Ga", 0.3333, 0.6667, 0.1119], ["Ga", 0.3333, 0.1667, 0.1119], ["Ga", 0.5, 0.5, 0.1119], ["Ga", 0.6667, 0.8333, 0.1119], ["Ga", 0.5, 0.0, 0.1119], ["Ga", 0.6667, 0.3333, 0.1119], ["Ga", 0.8333, 0.6667, 0.1119], ["Ga", 0.8333, 0.1667, 0.1119], ["N", 0.1667, 0.6667, 0.1257], ["N", 0.3333, 1.0, 0.1257], ["N", 0.1667, 0.1667, 0.1257], ["N", 0.3333, 0.5, 0.1257], ["N", 0.5, 0.8333, 0.1257], ["N", 0.5, 0.3333, 0.1257], ["N", 0.6667, 0.6667, 0.1257], ["N", 0.8333, 1.0, 0.1257], ["N", 0.6667, 0.1667, 0.1257], ["N", 0.8333, 0.5, 0.1257], ["N", 0.0, 0.8333, 0.1257], ["N", 1.0, 0.3333, 0.1257], ["Ga", 0.1667, 0.6667, 0.1679], ["Ga", 0.3333, 1.0, 0.1679], ["Ga", 0.1667, 0.1667, 0.1679], ["Ga", 0.3333, 0.5, 0.1679], ["Ga", 0.5, 0.8333, 0.1679], ["Ga", 0.5, 0.3333, 0.1679], ["Ga", 0.6667, 0.6667, 0.1679], ["Ga", 0.8333, 1.0, 0.1679], ["Ga", 0.6667, 0.1667, 0.1679], ["Ga", 0.8333, 0.5, 0.1679], ["Ga", 0.0, 0.8333, 0.1679], ["Ga", 1.0, 0.3333, 0.1679], ["N", 0.0, 0.5, 0.1817], ["N", 0.1667, 0.8333, 0.1817], ["N", 0.0, 0.0, 0.1817], ["N", 0.1667, 0.3333, 0.1817], ["N", 0.3333, 0.6667, 0.1817], ["N", 0.3333, 0.1667, 0.1817], ["N", 0.5, 0.5, 0.1817], ["N", 0.6667, 0.8333, 0.1817], ["N", 0.5, 0.0, 0.1817], ["N", 0.6667, 0.3333, 0.1817], ["N", 0.8333, 0.6667, 0.1817], ["N", 0.8333, 0.1667, 0.1817], ["Ga", 0.0, 0.5, 0.2239], ["Ga", 0.1667, 0.8333, 0.2239], ["Ga", 0.0, 0.0, 0.2239], ["Ga", 0.1667, 0.3333, 0.2239], ["Ga", 0.3333, 0.6667, 0.2239], ["Ga", 0.3333, 0.1667, 0.2239], ["Ga", 0.5, 0.5, 0.2239], ["Ga", 0.6667, 0.8333, 0.2239], ["Ga", 0.5, 0.0, 0.2239], ["Ga", 0.6667, 0.3333, 0.2239], ["Ga", 0.8333, 0.6667, 0.2239], ["Ga", 0.8333, 0.1667, 0.2239], ["N", 0.1667, 0.6667, 0.2377], ["N", 0.3333, 1.0, 0.2377], ["N", 0.1667, 0.1667, 0.2377], ["N", 0.3333, 0.5, 0.2377], ["N", 0.5, 0.8333, 0.2377], ["N", 0.5, 0.3333, 0.2377], ["N", 0.6667, 0.6667, 0.2377], ["N", 0.8333, 1.0, 0.2377], ["N", 0.6667, 0.1667, 0.2377], ["N", 0.8333, 0.5, 0.2377], ["N", 0.0, 0.8333, 0.2377], ["N", 1.0, 0.3333, 0.2377], ["H", 0.3333, 1.0, 0.2597], ["H", 0.1667, 0.1667, 0.2597], ["H", 0.3333, 0.5, 0.2597], ["H", 0.5, 0.8333, 0.2597], ["H", 0.6667, 0.6667, 0.2597], ["H", 0.6667, 0.1667, 0.2597], ["H", 0.8333, 0.5, 0.2597], ["H", 0.0, 0.8333, 0.2597], ["H", 1.0, 0.3333, 0.2597], ["O", 0.7075, 0.4843, 0.6936], ["O", 0.1411, 0.6342, 0.7574], ["Hf", 0.491, 0.523, 0.7414], ["Hf", 0.7378, 0.1732, 0.727], ["O", 0.4352, 0.1952, 0.811], ["Hf", 0.8821, 0.0236, 0.9352], ["O", 0.1646, 0.3896, 0.9614], ["Nd", 0.4265, 0.2073, 0.8659], ["O", 0.005, 0.8882, 0.8479], ["O", 0.5755, 0.7769, 0.8572], ["O", 0.1809, 0.8535, 0.8135], ["Nd", 0.895, 0.9504, 0.7402], ["O", 0.5287, 0.5992, 0.7018], ["O", 0.9359, 0.7902, 0.7655], ["O", 0.2534, 0.5972, 0.7044], ["O", 0.8415, 0.1622, 0.9583], ["O", 0.8337, 0.3707, 0.7534], ["O", 0.6887, 0.3329, 0.6443], ["O", 0.6025, 0.6293, 0.9037], ["Nd", 0.5677, 0.7681, 0.8062], ["O", 0.6395, 0.5109, 0.7618], ["O", 0.0789, 0.1738, 0.915], ["O", 0.0131, 0.5424, 0.9585], ["O", 0.4116, 0.3012, 0.7158], ["O", 0.9041, 0.9016, 0.9039], ["Hf", 0.6433, 0.9851, 0.6669], ["O", 0.1518, 0.3137, 0.7063], ["Hf", 0.3839, 0.9903, 0.809], ["Hf", 0.0647, 0.0703, 0.8754], ["Nd", 0.9734, 0.7578, 0.9348], ["O", 0.693, 0.9951, 0.9119], ["O", 0.5951, 0.4535, 0.8529], ["O", 0.3965, 0.8304, 0.7909], ["Hf", 0.9568, 0.7799, 0.8078], ["O", 0.7507, 0.2822, 0.8253], ["O", 0.0775, 0.0465, 0.7081], ["O", 0.0211, 0.5139, 0.6448], ["Nd", 0.3273, 0.4762, 0.6718], ["Nd", 0.405, 0.5166, 0.8688], ["O", 0.3138, 0.1917, 0.9579], ["O", 0.1208, 0.1144, 0.7675], ["O", 0.7066, 0.8583, 0.9598], ["Nd", 0.7006, 0.0514, 0.8614], ["O", 0.989, 0.9724, 0.9611], ["Hf", 0.6875, 0.6474, 0.6736], ["Hf", 0.2642, 0.3255, 0.9344], ["O", 0.3257, 0.6572, 0.646], ["O", 0.1228, 0.5844, 0.8543], ["Nd", 0.3309, 0.0127, 0.9341], ["Nd", 0.7676, 0.7307, 0.8676], ["Hf", 0.6901, 0.1752, 0.9315], ["Nd", 0.1968, 0.2865, 0.8041], ["Nd", 0.1748, 0.6045, 0.8063], ["O", 0.874, 0.3276, 0.6978], ["Nd", 0.0507, 0.8689, 0.6766], ["Nd", 0.3505, 0.7827, 0.7374], ["Hf", 0.2215, 0.2153, 0.7312], ["O", 0.0007, 0.6275, 0.6941], ["Nd", 0.1612, 0.8042, 0.8675], ["O", 0.9139, 0.5882, 0.8152], ["Hf", 0.8029, 0.2008, 0.7903], ["O", 0.8001, 0.1269, 0.6443], ["O", 0.4608, 0.4815, 0.9582], ["O", 0.3481, 0.6922, 0.9617], ["O", 0.2641, 0.8518, 0.6989], ["O", 0.0325, 0.3532, 0.7946], ["O", 0.8426, 0.6556, 0.647], ["O", 0.7774, 0.0262, 0.7027], ["O", 0.5206, 0.014, 0.9569], ["O", 0.3447, 0.5326, 0.8186], ["O", 0.6591, 0.818, 0.65], ["Hf", 0.1923, 0.688, 0.6719], ["O", 0.7544, 0.7195, 0.8157], ["O", 0.6823, 0.3172, 0.9587], ["O", 0.5259, 0.509, 0.6462], ["O", 0.993, 0.9886, 0.6449], ["O", 0.1511, 0.3239, 0.6431], ["O", 0.7865, 0.6256, 0.9603], ["O", 0.5057, 0.0095, 0.6445], ["O", 0.4232, 0.9853, 0.8492], ["O", 0.2268, 0.2314, 0.8522], ["O", 0.3962, 0.3434, 0.9022], ["Nd", 0.858, 0.5891, 0.7367], ["O", 0.5133, 0.7004, 0.7562], ["Nd", 0.5357, 0.7643, 0.9284], ["Nd", 0.6549, 0.4221, 0.8073], ["O", 0.8352, 0.7705, 0.7044], ["O", 0.5334, 0.182, 0.9084], ["O", 0.2149, 0.7505, 0.9132], ["O", 0.5752, 0.0782, 0.6996], ["Nd", 0.4963, 0.2172, 0.6754], ["Hf", 0.1851, 0.5849, 0.9375], ["Hf", 0.8535, 0.4598, 0.6697], ["O", 0.8025, 0.268, 0.8949], ["O", 0.6275, 0.1183, 0.7648], ["O", 0.7218, 0.0159, 0.81], ["O", 0.165, 0.8505, 0.9629], ["O", 0.294, 0.397, 0.7573], ["Nd", 0.6087, 0.4484, 0.93], ["O", 0.2816, 0.5094, 0.911], ["O", 0.2206, 0.0178, 0.8905], ["O", 0.9128, 0.6401, 0.8877], ["Nd", 0.064, 0.4183, 0.7384], ["Nd", 0.8931, 0.4483, 0.8629], ["Nd", 0.9916, 0.1597, 0.6723], ["O", 0.1668, 0.812, 0.6431], ["O", 0.9168, 0.0934, 0.8583], ["O", 0.8844, 0.156, 0.7521], ["O", 0.3251, 0.165, 0.6463]]}, "definitions": "The barrier for holes is the channel's valence edge less the insulator's, and that for electrons is the insulator's conduction edge less the channel's. By our own rule, the glass's valence edge passes over one filled level for every 20 anions, which in oxides usually puts it 0.2 to 0.7 eV under the highest, and with nitrogen can put it further. Its conduction edge passes over up to as many empty levels that are spread over fewer than ten atoms.", "run_times": ["r²SCAN and HSE06 on the channel's crystal in our DFT code (4 atoms): 11 s on 16 vCPUs (Intel Xeon).", "melt, quench and vibrations of the glass with PET-MAD, 6 runs (100 atoms): 715 to 1,890 s each on 4 vCPUs (AMD EPYC, Intel Xeon).", "r²SCAN relaxation of the glass in our DFT code, 6 runs (100 atoms): 227 to 576 s each on 16 vCPUs (AMD EPYC, Intel Xeon).", "levels of the glass in our DFT code, once with HSE06 and twice with dielectric-dependent PBE0, 6 runs (100 atoms): 357 to 734 s each on 16 vCPUs (AMD EPYC, Intel Xeon).", "melt and quench of the insulator on the channel with PET-MAD, 10 runs (277 atoms): 622 to 1,623 s each on 16 vCPUs (AMD EPYC, Intel Xeon).", "r²SCAN relaxation of the stack in our DFT code, 10 runs (367 atoms): 626 to 1,255 s each on 16 vCPUs (AMD EPYC, Intel Xeon)."]}